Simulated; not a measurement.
{"formula": "Y10Ge3Sb3", "space_group": "P-62m", "property": "electric field gradients and quadrupole couplings", "method": {"name": "r²SCAN", "program": "dft", "known_error": "In our tests on 74 crystals, 83 quadrupole couplings of various elements lay typically 10% from the measured ones, and within 25% four times in five, though small ones can be far off."}, "notes": ["The gradients are for atoms at rest. Vzz is the tensor's principal value of largest size. A coupling is the size of eQVzz/h, for the isotope's tabulated quadrupole moment Q (Stone, IAEA, INDC(NDS)-0833, 2021). A site's number counts its element's sites in the structure's order.", "Spin–orbit coupling is left out, which can move the gradients at and beside Sb. In our tests it moved some heavy elements' by next to nothing, and Bi's in Bi₂Se₃ by over half."], "caution": "Some of these results are doubtful; see the notes after them.", "structure": {"cell": {"a": 8.741, "c": 6.398}, "sites": [["Y", "3f", 0.2449, 0, 0], ["Y", "3g", 0.7561, 0, 0.5], ["Y", "4h", "1/3", "2/3", 0.243], ["Ge", "3f", 0.6124, 0, 0], ["Sb", "3g", 0.3929, 0, 0.5]], "relaxed_in": "r²SCAN", "starting_structure": "a calculated one from the Alexandria database"}, "values": {"sites": {"Y1": {"Vzz_1e21_V_per_m2": -6.77, "asymmetry": 0.75}, "Y2": {"Vzz_1e21_V_per_m2": -4.22, "asymmetry": 0.86}, "Y3": {"Vzz_1e21_V_per_m2": 2.88, "asymmetry": 0.0}, "Ge": {"Vzz_1e21_V_per_m2": 6.45, "asymmetry": 0.15, "isotope": "73Ge", "quadrupole_coupling_size_MHz": 30.6, "highest_NQR_line_MHz": 5.09}, "Sb": {"Vzz_1e21_V_per_m2": 9.11, "asymmetry": 0.22, "Vzz_axis": "along c", "isotope": "121Sb", "quadrupole_coupling_size_MHz": 120, "highest_NQR_line_MHz": 35.5}}}, "ground_state": {"method": "r²SCAN", "program": "dft", "energy_above_hull_meV_per_atom": 28, "magnetic_order": "none"}, "notes_on_the_results": {"notes": ["By Löwdin's projections, Sb's p orbital along the axis of Vzz holds 1.25 electrons, and the two across it 1.30 each on average. These counts move charge from anions to cations, so they compare only between sites with like neighbours, and to about 0.03 electron. In our tests an imbalance of under 0.2 electron followed the gradient poorly.", "At Y1, Y2, Y3 and Ge, a coarser mesh of k-points may change the gradient by up to a quarter, or by 0.04 × 10²¹ V/m² where it is small.", "Where the asymmetry is near 1, Vzz's sign and axis say little."]}, "run_times": {"this_property": ["r²SCAN single point with electric field gradients (16 atoms, 640 k-points): 22 s on 16 vCPUs (AMD EPYC).", "r²SCAN single point with electric field gradients (16 atoms, 288 k-points): 38 s on 4 vCPUs (AMD EPYC).", "r²SCAN single point (16 atoms, 288 k-points): 77 s on 4 vCPUs (AMD EPYC).", "Together these used 14 vCPU-minutes."]}}